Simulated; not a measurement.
{"formula": "Sr4MnRuO8", "space_group": "Cmmm", "property": "refractive index and optical absorption", "method": {"name": "r²SCAN+U by independent particles, moved to HSE06's gap, without excitons, local fields, phonons or spin–orbit coupling", "program": "dft", "known_error": "We have no test on magnets, and in our tests on 54 other crystals with direct gaps over 1.2 eV, it missed the refractive index measured below the gap by 3% on average."}, "notes": ["The onsets share the error of HSE06's gap. In our tests on 44 magnetic insulators of 3d metals, HSE06 missed the measured gap, mostly an edge of absorption, by 0.7 eV on average, and was usually too wide.", "The remaining notes are on the crystal's structure and ground state.", "r²SCAN+U can choose the wrong magnetic order, or give one to a crystal that really has none."], "caution": "Some of these results are doubtful; see the notes after them.", "structure": {"cell": {"a": 5.573, "b": 12.382, "c": 5.572}, "sites": [["Sr", "4i", 0, 0.3553, 0], ["Sr", "4j", 0, 0.1423, 0.5], ["Mn", "2a", 0, 0, 0], ["Ru", "2c", 0.5, 0, 0.5], ["O", "4i", 0, 0.1567, 0], ["O", "4j", 0, 0.3391, 0.5], ["O", "8o", 0.2559, 0, 0.256]], "relaxed_in": "r²SCAN+U (U = 1.7 eV on Mn)", "starting_structure": "a calculated one from the Materials Project"}, "values": {"refractive_index_at_long_wavelengths": 2.25, "electronic_permittivity": 5.06, "refractive_index_at_589_nm": 2.4, "refractive_index_at_589_nm_by_polarisation": {"along a": 2.45, "along b": 2.3, "along c": 2.44}, "birefringence_at_long_wavelengths": 0.087, "birefringence_at_589_nm": 0.146, "abbe_number": null, "onset_of_direct_absorption_at_1_per_μm_eV": 1.44, "onset_above_band_gap_eV": 0.07, "onset_of_direct_absorption_at_10_per_μm_eV": 2.59, "direct_absorption_at_589_nm_per_μm": 0.64, "efficiency_of_an_ideal_solar_cell_0.5_μm_thick_by_direct_absorption_percent": 22.2}, "ground_state": {"method": "r²SCAN+U", "program": "dft", "energy_above_hull_meV_per_atom": 0, "magnetic_order": "antiferromagnetic", "kind_of_order_is_decided_in_this_method": false}, "notes_on_the_results": {"notes": ["Every transition is moved up by 1.05 eV, which makes the least direct gap 1.38 eV, as in HSE06. That is also its band gap.", "The transition across r²SCAN+U's least direct gap is forbidden or nearly so: its Kane energy 2|p|²/m is under 0.01 eV. The first transition at that point whose mean Kane energy is 1 eV or more lies 2.67 eV higher.", "Some polarisation reaches 1 per μm at 1.43 eV, but from 2.02 to 2.47 eV none does, and only at 2.75 eV do they all. By axis, it is first reached at 1.44 eV along a, 2.75 eV along b and 1.43 eV along c. In between, the strongest absorption falls back to 0.61 per μm, at 2.44 eV.", "Up to 8 eV, the mean ε₂, smoothed, has 5 peaks, of which the lowest in energy and the most prominent are 0.54 at 1.6 eV, 2.9 at 2.7 eV, 4.7 at 4.0 eV and 3.8 at 5.5 eV.", "Light of 589 nm lies above the direct gap, so the index there is the real part of a complex one, which we haven't tested and which can change fast with the wavelength. The mean index rises by 0.5387 from 656 to 486 nm, for an Abbe number of 2.6, which doesn't count, since the crystal absorbs at or near those wavelengths.", "Sunlight (AM1.5G) offers 33.8 mA/cm² above the band gap of 1.38 eV, of which a film 500 nm thick on a mirror, with no reflection at its front, absorbs 22.5. With only the radiative loss of a perfect absorber with that gap, a film's efficiency would be 22.2%. That is as uncertain as the absorption near the edge.", "The shift exceeds the gap that it corrects, so the strength of the absorption near the edge is uncertain. Where that absorption is strong, the index is uncertain too, even at long wavelengths. In a magnet one shift for all transitions is crude, and those within an ion's own shell, which colour many such crystals, are missing.", "A weaker band lies below the main absorption, and the onset at 1 per μm may be either's.", "HSE06 can hold up moments and open a false gap in a compound of a 4d or 5d metal that is really a metal, as many ruthenates and molybdates are.", "The remaining notes are on the crystal's structure and ground state.", "The magnetic order is undecided, since the lowest states are too close to rank with confidence.", "The gap depends on the order: in r²SCAN+U and on the same k-points, another state, with a net moment of 1.0 μB per formula unit, has a gap that is 0.10 eV narrower.", "The crystal has moments on Ru, which has no U, and in our tests on such compounds the gap in r²SCAN+U was typically a third of HSE06's.", "The ground state leaves out spin–orbit coupling, which is strong on Ru, and can change or remove the moments, and with them the order and any gap."]}, "run_times": {"this_property": ["HSE06 single point with band energies (28 atoms, 18 k-points, bands at 8 k-points, spin-polarised): 50 s on 16 vCPUs (AMD EPYC).", "r²SCAN+U single point with independent-particle optics, 2 runs (28 atoms, 120 k-points, spin-polarised): 89 s (1 k-point for the optics, 93 empty bands) and 22 min (143 empty bands) on 16 vCPUs (AMD EPYC).", "Together these used 6.5 vCPU-hours."]}}